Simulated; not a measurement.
{"formula": "SrHfO3", "space_group": "Pnma", "property": "dielectric response", "method": {"name": "r²SCAN perturbation theory, at 0 K", "program": "dft", "known_error": "In our tests against measurements, in r²SCAN, electronic permittivities under 5, in transition metals' compounds, were typically 10% off (4 crystals), and static ones from 20 to 40 were 16% off (20, mostly measured at room temperature)."}, "notes": ["The indices and the reflectance, at normal incidence, hold well below the gap and above the vibrations, and the polarisability is by Clausius and Mossotti's relation. A single permittivity is a mean over directions, and the single index and the reflectance follow from the mean electronic permittivity. The principal indices are listed lowest first, and the birefringence is their spread.", "Tensors have x along a and y in the plane of a and b, and a Born tensor is that of the atom at its site's listed position, with a row for each direction of the field. An element's sites are numbered in the structure's order.", "The listed frequencies are harmonic, at Γ and transverse, with each degenerate set given once. Stability away from Γ wasn't calculated.", "The values leave out spin–orbit coupling.", "The remaining notes are on the crystal's structure and ground state.", "The gap in r²SCAN is typically 20 to 30% too narrow, by our tests.", "With spin–orbit coupling a gap in r²SCAN is usually too narrow, so it needn't be nearer the real one than the gap without."], "values": {"static_permittivity": 29.5, "electronic_permittivity": 4.08, "ionic_permittivity": 25.4, "refractive_index": 2.02, "principal_refractive_indices": [2.016, 2.018, 2.026], "birefringence": 0.009, "reflectance_below_the_gap": 0.114, "electronic_polarisability_Å3_per_formula_unit": 8.26, "static_permittivity_tensor": [[31.2, 0, 0], [0, 30.4, 0], [0, 0, 26.9]], "electronic_permittivity_tensor": [[4.07, 0, 0], [0, 4.07, 0], [0, 0, 4.1]], "born_charges_e": [{"site": "Sr", "mean": 2.49, "tensor": [[2.47, 0, 0.12], [0, 2.45, 0], [0.11, 0, 2.55]]}, {"site": "Hf", "mean": 5.63, "tensor": [[5.6, -0.06, -0.15], [-0.1, 5.63, -0.26], [0.24, 0.37, 5.65]]}, {"site": "O1", "mean": -2.71, "tensor": [[-1.78, 0, -0.06], [0, -4.37, 0], [-0.02, 0, -1.97]]}, {"site": "O2", "mean": -2.7, "tensor": [[-3.14, 0.05, 1.26], [0.06, -1.86, 0.01], [1.24, 0, -3.12]]}], "infrared_active_frequencies_cm-1": [92, 96, 100, 127, 131, 143, 169, 186, 192, 196, 207, 217, 229, 233, 237, 273, 287, 303, 338, 359, 434, 509, 523, 529, 539], "permittivity_that_each_adds": [0.45, 0.45, 1.02, 2.26, 2.03, 0.69, 0.46, 1.36, 3.74, 2.23, 3.31, 0.38, 0.02, 0.96, 1.62, 1.41, 1.22, 0.23, 0.0, 0.01, 0.02, 0.0, 0.57, 0.52, 0.46], "other_optical_frequencies_cm-1": [87, 92, 109, 112, 113, 119, 125, 132, 136, 144, 164, 171, 204, 216, 250, 277, 284, 299, 323, 333, 398, 411, 420, 446, 500, 524, 585, 586, 591, 746, 787, 813], "highest_polar_longitudinal_frequency_cm-1": 706}, "measured": ["The measured static permittivity is 26.2, an average over directions, at room temperature, by capacitance measurements, on a heavily twinned crystal (Coh et al., arXiv:1005.2767, 2010).", "A static permittivity can change greatly with temperature where a phonon is soft.", "Measured: static permittivity 19 (approximate value).", "Measured: static permittivity 31 (ceramic, at 1 MHz).", "Measured: static permittivity 28 (single crystal)."], "structure": {"cell": {"a": 5.798, "b": 8.164, "c": 5.769}, "sites": [["Sr", "4c", 0.0264, 0.25, 0.4943], ["Hf", "4a", 0, 0, 0], ["O", "4c", 0.4848, 0.25, 0.5696], ["O", "8d", 0.2178, 0.5365, 0.7176]], "relaxed_in": "r²SCAN", "starting_structure": "a calculated one from the Materials Project"}, "ground_state": {"method": "r²SCAN", "program": "dft", "energy_above_hull_meV_per_atom": 0, "magnetic_order": "none"}, "notes_on_the_results": {"notes": ["Of the 25.4 that the ions add to the mean permittivity, 3.74 comes from the vibration at 192 cm⁻¹ (kinetic energy 59% Hf and 40% O), 3.31 from that at 207 cm⁻¹ (70% O and 26% Hf) and 2.26 from that at 127 cm⁻¹ (63% Sr, 20% Hf and 17% O). The lowest vibration that adds 0.1 or more is at 92 cm⁻¹ (75% Sr and 22% Hf), and adds 0.45. The polar vibrations' mean frequency, weighted by what each adds and taken over inverse squares, is 169 cm⁻¹.", "The lowest optical vibration's kinetic energy is 61% Hf, 27% Sr and 12% O, and the highest one's 100% O.", "The structure's symmetry forbids piezoelectricity."]}, "run_times": {"this_property": ["r²SCAN DFPT Γ-point phonons, permittivity and Born charges with their ground state (20 atoms, 36 k-points, 144-point k-mesh for the field's response in a reduced basis): 19 min on 16 vCPUs (Intel Xeon)."]}}